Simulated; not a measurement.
{"formula": "La2Ag6In", "space_group": "P-3m1", "property": "orbital make-up of the electronic states", "method": {"name": "r²SCAN, with Löwdin's projections of the states", "program": "our DFT code", "known_error": "In our tests on 61 crystals, our DFT code and VASP agreed within 0.05 eV on a centre and 1 point on a share nine times in ten, but another choice of orbitals often changes a share by 10 to 60% of itself, and typically moves a centre by 0.1 eV, or by 0.3 for an early metal's d and 0.7 for a metal's p."}, "notes": ["Our DFT code projects the states on free atoms' orbitals, made orthogonal by Löwdin's method, and our own script averages over energy, so counts and shares are approximate.", "A shell's centre is the mean energy of the middle 80% of its filled states, over all its element's atoms, and its marks are the means around their 10% and 90% points. Its count includes its share of the bonds, so a formally empty shell has one too.", "Energies are from the Fermi level, and states are counted down to −12 eV, or −17 for La 5d, In 5s and In 5p. A shell may have gaps between its marks, so its centre is a mean and needn't be a level. Weight in a distant band can pull a mark far out, and the centre too.", "Densities of states are of both spins, and are converged to about 5%, except beside narrow peaks and in dips. Those at the Fermi level are averaged over about 0.1 eV, so beside a steep edge they take in its tail.", "The rest of the states lies in shells that aren't named, such as most elements' outer s, or in no orbital, as between the atoms. Most metals' empty p shells aren't projected on, so their neighbours' counts and shares take in part of that weight.", "The d shell of La is wide enough to take in part of the neighbours' states, so its weight in the filled states and at the Fermi level can be too high.", "The f shell of La is empty in the free atom, so its count is mixed in from other states, and its weight in the filled states and at the Fermi level depends much on the projection.", "These states are calculated without spin–orbit coupling, which would split In 5p."], "values": {"filled_shells": {"La 5d": {"electrons_per_atom": 2.2, "centre_eV": -2.12, "lower_mark_eV": -5.6, "upper_mark_eV": -0.2}, "La 4f": {"electrons_per_atom": 0.1, "centre_eV": -1.9, "lower_mark_eV": -5.4, "upper_mark_eV": -0.1}, "Ag 4d": {"electrons_per_atom": 9.8, "centre_eV": -4.96, "lower_mark_eV": -5.9, "upper_mark_eV": -3.9}, "In 5s": {"electrons_per_atom": 1.3, "centre_eV": -5.87, "lower_mark_eV": -7.2, "upper_mark_eV": -1.9}, "In 5p": {"electrons_per_atom": 2.6, "centre_eV": -2.2, "lower_mark_eV": -5.2, "upper_mark_eV": -0.4}}, "states_at_the_fermi_level_per_eV_per_atom": 0.5, "mean_states_per_eV_per_atom_in_ranges_from_the_fermi_level": {"−1.5 to 0 eV": 0.48, "−0.3 to 0 eV": 0.57, "0 to 0.3 eV": 0.52, "0 to 1.5 eV": 0.73}, "shares_at_the_fermi_level_percent": {"La 5d": 48, "In 5p": 10, "Ag 4d": 6, "La 4f": 5, "In 5s": 1, "the rest": 30}, "states_at_the_fermi_level_per_eV_per_atom_of_its_element": {"La 5d": 1.08, "La 4f": 0.1, "Ag 4d": 0.045, "In 5s": 0.065, "In 5p": 0.45}}, "structure": {"cell": {"a": 6.161, "c": 6.209}, "sites": [["La", "2d", "1/3", "2/3", 0.1563], ["Ag", "6i", 0.181, 0.819, 0.6629], ["In", "1a", 0, 0, 0]], "relaxed_in": "r²SCAN", "starting_structure": "a calculated one from the Alexandria database"}, "ground_state": {"method": "r²SCAN", "program": "our DFT code", "energy_above_hull_meV_per_atom": 55, "magnetic_order": "none"}, "notes_on_the_results": {"notes": ["Within 1.5 eV of the Fermi level the density of states, per eV and atom and averaged over about 0.1 eV, is highest (1.51) at the upper end of that range. Within 1.5 eV of the Fermi level it is lowest (0.27) at −0.65 eV."]}, "run_times": {"this_property": ["Our DFT code, r²SCAN single point with density of states (9 atoms, 294 k-points, 1,584-point k-mesh for the density of states): 16 s on 16 vCPUs (AMD EPYC)."]}}